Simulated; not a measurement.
{"formula": "Zr2Cu2Ga", "space_group": "Immm", "property": "orbital make-up of the electronic states", "method": {"name": "r²SCAN, with Löwdin's projections of the states", "program": "our DFT code", "known_error": "In our tests on 61 crystals, our DFT code and VASP agreed within 0.05 eV on a centre and 1 point on a share nine times in ten, but another choice of orbitals often changes a share by 10 to 60% of itself, and typically moves a centre by 0.1 eV, or by 0.3 for an early metal's d and 0.7 for a metal's p."}, "notes": ["Our DFT code projects the states on free atoms' orbitals, made orthogonal by Löwdin's method, and our own script averages over energy, so counts and shares are approximate.", "A shell's centre is the mean energy of the middle 80% of its filled states, over all its element's atoms, and its marks are the means around their 10% and 90% points. Its count includes its share of the bonds, so a formally empty shell has one too.", "Energies are from the Fermi level, and states are counted down to −12 eV, or −17 for Zr 4d, Ga 4s and Ga 4p. A shell may have gaps between its marks, so its centre is a mean and needn't be a level. Weight in a distant band can pull a mark far out, and the centre too.", "Densities of states are of both spins, and are converged to about 5%, except beside narrow peaks and in dips. Those at the Fermi level are averaged over about 0.1 eV, so beside a steep edge they take in its tail.", "The rest of the states lies in shells that aren't named, such as most elements' outer s, or in no orbital, as between the atoms. Most metals' empty p shells aren't projected on, so their neighbours' counts and shares take in part of that weight.", "The remaining notes are on the crystal's structure and ground state.", "r²SCAN can give a metal moments that are too large, or that the real one lacks, and can choose the wrong order."], "caution": "The crystal's structure or ground state is in some doubt; see the notes after the results.", "structure": {"cell": {"a": 3.969, "b": 5.283, "c": 8.018}, "sites": [["Zr", "4i", 0, 0, 0.2989], ["Cu", "4g", 0, 0.2717, 0], ["Ga", "2b", 0, 0.5, 0.5]], "relaxed_in": "r²SCAN", "starting_structure": "a calculated one from the Alexandria database"}, "values": {"filled_shells": {"Zr 4d": {"electrons_per_atom": 3.1, "centre_eV": -1.77, "lower_mark_eV": -4.9, "upper_mark_eV": -0.2}, "Cu 3d": {"electrons_per_atom": 9.6, "centre_eV": -3.66, "lower_mark_eV": -4.3, "upper_mark_eV": -2.6}, "Ga 4s": {"electrons_per_atom": 1.2, "centre_eV": -6.97, "lower_mark_eV": -8.5, "upper_mark_eV": -2.5}, "Ga 4p": {"electrons_per_atom": 2.8, "centre_eV": -2.71, "lower_mark_eV": -5.5, "upper_mark_eV": -0.6}}, "states_at_the_fermi_level_per_eV_per_atom": 0.75, "mean_states_per_eV_per_atom_in_ranges_from_the_fermi_level": {"−1.5 to 0 eV": 0.78, "−0.3 to 0 eV": 0.86, "0 to 0.3 eV": 0.78, "0 to 1.5 eV": 0.63}, "shares_at_the_fermi_level_percent": {"Zr 4d": 69, "Ga 4p": 9, "Cu 3d": 8, "Ga 4s": 1, "the rest": 14}, "states_at_the_fermi_level_per_eV_per_atom_of_its_element": {"Zr 4d": 1.3, "Cu 3d": 0.15, "Ga 4s": 0.03, "Ga 4p": 0.32}}, "ground_state": {"method": "r²SCAN", "program": "our DFT code", "energy_above_hull_meV_per_atom": 85, "magnetic_order": "ferromagnetic", "kind_of_order_is_decided_in_this_method": false}, "notes_on_the_results": {"notes": ["Within 1.5 eV of the Fermi level the density of states, per eV and atom and averaged over about 0.1 eV, is highest (1.07) at −0.35 eV. It stays above half of that from −1.53 to +1.08 eV, which reaches beyond those 1.5 eV. Within 1.5 eV of the Fermi level it is lowest (0.29) at the upper end of that range.", "The remaining notes are on the crystal's structure and ground state.", "The magnetic order is undecided, since the lowest states are too close to rank with confidence."]}, "run_times": {"this_property": ["Our DFT code, r²SCAN single point with density of states (5 atoms, 11×11×11 k-mesh, 21×21×21 k-mesh for the density of states, spin-polarised): 1.9 min on 16 vCPUs (Intel Xeon)."]}}